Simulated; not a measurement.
{"formula": "FeSO3", "space_group": "R-3", "property": "effective masses", "method": {"name": "r²SCAN+U without spin–orbit coupling or phonons, as the bare bands' conductivity masses, averaged over each edge's carriers at 300 K", "program": "The DFT code and BoltzTraP2 26.3.1"}, "notes": ["A carrier's mass is the harmonic mean over directions.", "The distance to the next band is the least at one k-point, among the states within 0.1 eV of the edge.", "The moments are held in their order, which a real crystal may have lost at 300 K. Another order, even of nearly the same energy, can halve or double a heavy mass.", "Values are capped at 50 mₑ. A heavier mass is only rough, and the interpolation's noise can make it far too light.", "These masses can depend strongly on the U, and with the same U two codes differed by a quarter in one of our tests. Real carriers in such a crystal may hop as small polarons, which are left out.", "Coordinates of k are in the reciprocal axes of the conventional cell.", "The remaining notes are on the crystal's structure and ground state.", "In our tests on oxides, the gap in r²SCAN with a U missed measured ones by 0.5 eV on average, and was about as often too wide as too narrow.", "r²SCAN+U can choose the wrong magnetic order, or give one to a crystal that really has none."], "caution": "Some of these results are doubtful; see the notes after them.", "structure": {"cell": {"a": 12.799, "c": 7.811}, "sites": [["Fe", "18f", 0.0481, 0.2729, 0.0869], ["S", "18f", 0.0122, 0.1696, 0.6943], ["O", "18f", 0.017, 0.7328, 0.3674], ["O", "18f", 0.0377, 0.856, 0.1201], ["O", "18f", 0.0903, 0.8507, 0.7222]], "relaxed_in": "r²SCAN+U (U = 2.5 eV on Fe)", "starting_structure": "a measured one from the Crystallography Open Database"}, "values": {"electron_mass_mₑ": "over 50", "electron_masses_by_direction_mₑ": {"in the ab plane": "over 50", "along c": "over 50"}, "electron_density_of_states_mass_mₑ": 31, "effective_density_of_conduction_states_at_300_K_per_cm3": 4.3e+21, "conduction_bottom_at": "zone-boundary point k = (0.5, 0.5, 0)", "distance_to_the_next_conduction_band_of_its_spin_eV": 0.0, "hole_mass_mₑ": 32, "hole_masses_by_direction_mₑ": {"in the ab plane": 48, "along c": 19}, "hole_density_of_states_mass_mₑ": 20, "effective_density_of_valence_states_at_300_K_per_cm3": 2.2e+21, "valence_top_at": "zone-boundary point k = (0, 1, 0.5)", "distance_to_the_next_valence_band_of_its_spin_eV": 0.0}, "ground_state": {"method": "r²SCAN+U", "program": "dft", "energy_above_hull_meV_per_atom": 83, "magnetic_order": "antiferromagnetic"}, "notes_on_the_results": {"notes": ["The conduction band comes within 0.02 eV of its bottom at a point near k = (0.13, 0.6, 0.48) too.", "Electrons, whose edge lies at the zone-boundary point k = (0.5, 0.5, 0): 77 mₑ in the ab plane and 140 along c, with a harmonic mean of 90. Their band comes within 0.02 eV of that edge at a point near k = (0.13, 0.6, 0.48), where the gap counts as direct. Their density-of-states mass, with all bands and valleys, is 30.8 mₑ. At the edge's own wavevector, the next band of its spin lies 0.07 eV higher. Among the states within 0.1 eV of the edge, that vertical distance falls to zero.", "The valence band comes within 0.02 eV of its top at a point near k = (0.13, 0.6, 0.48) too.", "HSE06 puts the conduction bottom at zone-boundary point k = (0, 1, 0.5), so the electrons' masses may differ from these.", "The remaining notes are on the crystal's structure and ground state.", "One compound that might be among its lowest competing phases, Fe₇S₈ (from the Materials Project, space group P3_121, with 45 atoms in its primitive cell), went uncalculated, so the energy above the hull may be too low."], "on_the_method": {"known_error": "We have no test on magnets or on bands as narrow as its electrons' and holes', whose masses depend strongly on the functional and the U, and whose real carriers often hop as small polarons."}}, "run_times": {"this_property": ["r²SCAN+U single point with band energies, 5 runs (30 atoms, 5×5×5 k-mesh, spin-polarised): from 26 s (bands at 1 k-point) to 2.9 min (bands at 320 k-points) on 16 vCPUs (AMD EPYC), summing to 7.5 min.", "BoltzTraP2, band interpolation and Boltzmann transport (30 atoms, 18 bands, 41 irreducible k-points): 5 s on 4 vCPUs (AMD EPYC).", "Together these used 2.0 vCPU-hours."]}}